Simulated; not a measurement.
{"formula": "V2CrRu", "space_group": "Fm-3m", "property": "plasma frequency and Fermi velocity", "method": {"name": "r²SCAN", "program": "The DFT code and BoltzTraP2 26.3.1", "known_error": "In our tests on 28 metals, its plasma frequencies missed the measured ones by 13% in the median and were mostly too high, most of all in the magnets Fe and FeSn, at 1.7 and 2.6 times the measured."}, "notes": ["BoltzTraP2 interpolated the bands from 5456 irreducible k-points. The sums over the Fermi surface are at 300 K, without spin–orbit coupling. The plasma frequency is Drude's, unscreened. All electrons are taken to have one mean free path λ, which isn't calculated. Correlations that make electrons heavier are left out.", "These are the figures of the magnetic order that is given, and can change much with that order.", "The remaining notes are on the crystal's structure and ground state.", "r²SCAN puts the magnetic metals Cr, Fe and Co too low in energy beside many of their compounds, so one that has been made can seem unstable, most of all where that element is among its competing phases.", "r²SCAN can give a metal moments that are too large, or that the real one lacks, and can choose the wrong order."], "structure": {"cell": {"a": 5.941}, "sites": [["V", "8c", 0.25, 0.25, 0.25], ["Cr", "4a", 0, 0, 0], ["Ru", "4b", 0.5, 0.5, 0.5]], "relaxed_in": "r²SCAN", "starting_structure": "a calculated one from the Open Quantum Materials Database"}, "values": {"plasma_frequency_eV": 4.28, "rms_fermi_velocity_1e5_m_per_s": 4.11, "resistivity_times_mean_free_path_1e-16_ohm_m2": 12.2, "spin_polarisation_of_current_percent": 22}, "ground_state": {"method": "r²SCAN", "program": "dft", "energy_above_hull_meV_per_atom": 26, "magnetic_order": "ferrimagnetic"}, "notes_on_the_results": {"notes": ["The mean plasma frequency is 3.34 eV for the spin of the positive moments and 2.68 eV for the spin of the negative moments, which add in squares. In these sums the two spins have 0.43 and 0.11 states per eV and atom, with root-mean-square velocities of 3.60 and 5.63 × 10⁵ m/s. With one relaxation time, the current's spin polarisation is 22%, in favour of the spin of the positive moments.", "The remaining notes are on the crystal's structure and ground state.", "Another structure of this formula, one from OQMD in space group P4/mmm, lies 7 meV per atom below the crystal."]}, "run_times": {"this_property": ["r²SCAN single point with band energies, 8 runs (4 atoms, 16×16×16 k-mesh, spin-polarised): from 12 s (bands at 56 k-points) to 22 s (bands at 320 k-points) on 4 vCPUs, summing to 2.4 min.", "r²SCAN single point with band energies, 8 runs (4 atoms, 16×16×16 k-mesh, spin-polarised): from 10 s (bands at 816 k-points) to 13 s (bands at 1,091 k-points) on 16 vCPUs (AMD EPYC), summing to 89 s.", "BoltzTraP2, band interpolation and Boltzmann transport, 5 runs (4 atoms, 9 bands): from 15 s (56 irreducible k-points) to 86 s (2,024 irreducible k-points) on 4 vCPUs, summing to 2.7 min.", "BoltzTraP2, band interpolation and Boltzmann transport (4 atoms, 9 bands, 5,456 irreducible k-points): 5.4 min on 32 vCPUs (AMD EPYC).", "Together these used 3.6 vCPU-hours."]}}